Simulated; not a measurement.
{"formula": "Sc3RuPt2Ga3", "space_group": "P-62m", "property": "orbital make-up of the electronic states", "method": {"name": "r²SCAN, with Löwdin's projections of the states", "program": "our DFT code", "known_error": "In our tests on 61 crystals, our DFT code and VASP agreed within 0.05 eV on a centre and 1 point on a share nine times in ten, but another choice of orbitals often changes a share by 10 to 60% of itself, and typically moves a centre by 0.1 eV, or by 0.3 for an early metal's d and 0.7 for a metal's p."}, "notes": ["Our DFT code projects the states on free atoms' orbitals, made orthogonal by Löwdin's method, and our own script averages over energy, so counts and shares are approximate.", "A shell's centre is the mean energy of the middle 80% of its filled states, over all its element's atoms, and its marks are the means around their 10% and 90% points. Its count includes its share of the bonds, so a formally empty shell has one too.", "Energies are from the Fermi level, and states are counted down to −12 eV, or −17 for Sc 3d, Ga 4s and Ga 4p. A shell may have gaps between its marks, so its centre is a mean and needn't be a level. Weight in a distant band can pull a mark far out, and the centre too.", "Densities of states are of both spins, and are converged to about 5%, except beside narrow peaks and in dips. Those at the Fermi level are averaged over about 0.1 eV, so beside a steep edge they take in its tail.", "The rest of the states lies in shells that aren't named, such as most elements' outer s, or in no orbital, as between the atoms. Most metals' empty p shells aren't projected on, so their neighbours' counts and shares take in part of that weight.", "The d shell of Sc is wide enough to take in part of the neighbours' states, so its weight in the filled states and at the Fermi level can be too high.", "These states are calculated without spin–orbit coupling, which would split Pt 5d."], "structure": {"cell": {"a": 7.319, "c": 3.274}, "sites": [["Sc", "3f", 0.388, 0, 0], ["Ru", "1a", 0, 0, 0], ["Pt", "2d", "1/3", "2/3", 0.5], ["Ga", "3g", 0.7254, 0, 0.5]], "relaxed_in": "r²SCAN", "starting_structure": "a calculated one from the Open Quantum Materials Database"}, "values": {"filled_shells": {"Sc 3d": {"electrons_per_atom": 1.8, "centre_eV": -2.47, "lower_mark_eV": -5.8, "upper_mark_eV": -0.3}, "Ru 4d": {"electrons_per_atom": 7.5, "centre_eV": -2.17, "lower_mark_eV": -4.2, "upper_mark_eV": -0.9}, "Pt 5d": {"electrons_per_atom": 9.0, "centre_eV": -3.79, "lower_mark_eV": -4.9, "upper_mark_eV": -2.4}, "Ga 4s": {"electrons_per_atom": 1.2, "centre_eV": -6.76, "lower_mark_eV": -8.6, "upper_mark_eV": -2.4}, "Ga 4p": {"electrons_per_atom": 2.3, "centre_eV": -2.92, "lower_mark_eV": -6.1, "upper_mark_eV": -0.4}}, "states_at_the_fermi_level_per_eV_per_atom": 0.54, "mean_states_per_eV_per_atom_in_ranges_from_the_fermi_level": {"−1.5 to 0 eV": 0.57, "−0.3 to 0 eV": 0.53, "0 to 0.3 eV": 0.61, "0 to 1.5 eV": 0.44}, "shares_at_the_fermi_level_percent": {"Sc 3d": 40, "Ga 4p": 32, "Ru 4d": 12, "Pt 5d": 6, "Ga 4s": 1, "the rest": 9}, "states_at_the_fermi_level_per_eV_per_atom_of_its_element": {"Sc 3d": 0.64, "Ru 4d": 0.58, "Pt 5d": 0.15, "Ga 4s": 0.018, "Ga 4p": 0.51}}, "ground_state": {"method": "r²SCAN", "program": "our DFT code", "energy_above_hull_meV_per_atom": 0, "magnetic_order": "none"}, "notes_on_the_results": {"notes": ["Within 1.5 eV of the Fermi level the density of states, per eV and atom and averaged over about 0.1 eV, is highest (1.08) at the lower end of that range. Within 1.5 eV of the Fermi level it is lowest (0.27) at +0.75 eV."]}, "run_times": {"this_property": ["Our DFT code, r²SCAN single point with density of states (9 atoms, 396 k-points, 2,420-point k-mesh for the density of states): 25 s on 16 vCPUs (AMD EPYC)."]}}